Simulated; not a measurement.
{"formula": "LuFe2O4", "space_group": "R-3m", "property": "sound speeds, the Debye temperature, and rough estimates of the thermal conductivity", "method": {"name": "Christoffel's equation for sound, starting from the crystal as relaxed in revPBE+D3", "program": "dft", "in_general": "The elastic constants, from strained cells in the ground state's own method, give the speeds and the Debye temperature. Cahill's model gives the conductivity of a glass, and Slack's formula a rough one for the crystal, with no scattering calculated and the anharmonicity guessed from Poisson's ratio. In our test on 51 measured crystals, with r²SCAN's elastic constants, Slack's was typically off by a factor of 2.6, either way. The ground state's own program gives the stresses. Our own scripts fit the elastic constants to them, and apply the published formulas.", "caveats": ["The ground state's runs didn't search the filling of the open d or f shell, so a state of lower energy, perhaps with a gap, may have been missed."]}, "caution": "Some of these results are doubtful; see the notes after them.", "values": {"longitudinal_sound_speed_of_a_polycrystal_in_km/s": null, "shear_sound_speed_of_a_polycrystal_in_km/s": null, "Debye_mean_of_the_sound_speeds_in_km/s": null, "highest_sound_speed_in_any_direction_in_km/s": null, "lowest_sound_speed_in_any_direction_in_km/s": null, "acoustic_impedance_of_a_polycrystal_in_MRayl": null, "Debye_temperature_from_the_elastic_constants_in_K": null, "least_lattice_thermal_conductivity_at_300_K_by_Cahill's_model_in_W/(m_K)": null, "lattice_thermal_conductivity_at_300_K_by_Slack's_formula_in_W/(m_K)": null}, "structure": {"cell": {"a": 3.419, "c": 25.197}, "sites": [["Lu", "3a", 0, 0, 0], ["Fe", "6c", 0, 0, 0.2128], ["O", "6c", 0, 0, 0.1268], ["O", "6c", 0, 0, 0.2914]], "relaxed_in": "revPBE+D3", "starting_structure": "a calculated one from the Materials Project"}, "notes_on_the_results": {"notes": ["Sound, from the elastic constants by the DFT code's revPBE+D3: not settled. The energy jumps in a strained cell, as it does where the electrons end in another state, so the stresses give no reliable elastic constants."], "on_the_method": {"caveats": ["D3's coefficients change steeply with this crystal's size, which may have given it a false cell, energy, modulus or magnetic order."]}}, "run_times": {"this_calculation": ["revPBE+D3 relaxation in a fixed cell for the elastic constants, 9 runs (14 atoms, 1,008 k-points, spin-polarised): from 1.7 min (3 steps) to 15 min (17 steps) on 16 vCPUs, summing to 62 min."]}}